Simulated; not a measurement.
{"formula": "Na4LiPa3Se8", "space_group": "R-3m", "property": "Bader charges", "method": {"name": "r²SCAN+rVV10, with Bader's analysis of the density", "program": "our DFT code", "known_error": "In our tests on over 100 crystals, our DFT code's and VASP's mean charges of an element differed by 0.01 e in the median, and by about 0.3 e at most, in perchlorates, where our DFT code's match a calculation with all the electrons."}, "notes": ["A Bader charge is not an oxidation state: in a salt it's usually smaller, and in an alloy it also counts how the atoms share the space.", "Our own script averages the atoms' charges, and gives any maximum of the density on a bond between two like atoms of a non-metal or metalloid to those atoms.", "Electrons between the atoms, as in an electride, count as an atom's unless the density has a maximum there.", "The values leave out spin–orbit coupling.", "The remaining notes are on the crystal's structure and ground state.", "Few compounds of Pa have been made, so a missing competing phase is likelier than usual.", "A partly filled 5f shell has several states in r²SCAN, and a calculation can end in one that is up to 0.1 eV per atom above the lowest, with another gap and another ranking of the magnetic orders.", "r²SCAN puts the filled 5f levels of protactinium too high and the empty ones too low, which can close a gap, and then makes its magnetic order unreliable.", "r²SCAN+rVV10 can give a metal moments that are too large, or that the real one lacks, and can choose the wrong order."], "caution": "The crystal's structure or ground state is in some doubt; see the notes after the results.", "values": {"mean_charges_e": {"Na": 0.86, "Li": 0.91, "Pa": 2.02, "Se": -1.3}, "mean_basin_volumes_Å3": {"Na": 9.5, "Li": 4.2, "Pa": 21.5, "Se": 37.4}}, "structure": {"cell": {"a": 8.243, "c": 20.703}, "sites": [["Na", "3a", 0, 0, 0], ["Na", "9e", 0.5, 0, 0], ["Li", "3b", 0, 0, 0.5], ["Pa", "9d", 0.5, 0, 0.5], ["Se", "6c", 0, 0, 0.2469], ["Se", "18h", 0.166, 0.834, 0.0889]], "relaxed_in": "r²SCAN+rVV10", "starting_structure": "a calculated one from the Alexandria database"}, "ground_state": {"method": "r²SCAN+rVV10", "program": "our DFT code", "energy_above_hull_meV_per_atom": 34, "magnetic_order": "ferromagnetic", "kind_of_order_is_decided_in_this_method": false}, "notes_on_the_results": {"notes": ["The remaining notes are on the crystal's structure and ground state.", "The ground state's moments on protactinium are the spins alone, without the orbital moments that spin–orbit coupling brings. The real moments on protactinium, and their order, may be quite different, or they may vanish.", "The magnetic order is undecided, since the lowest states are too close to rank with confidence.", "Spin–orbit coupling takes the ground state's density of states at the Fermi level from 0.42 to 0.50 per eV per atom."]}, "run_times": {"this_property": ["Our DFT code, r²SCAN+rVV10 single point with Bader charges (16 atoms, 8×8×8 k-mesh, spin-polarised): 85 s on 16 vCPUs (AMD EPYC)."]}}